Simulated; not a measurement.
{"material": "amorphous La₀.₇Zr₀.₃O₁.₆₅ on monolayer WS₂", "family": "amorphous insulators on monolayer channels", "design": {"channel": "WS2", "host": "La", "guest": "Zr", "share": 0.3, "nitrogen": 0}, "what": "one cell of amorphous La₀.₇Zr₀.₃O₁.₆₅", "formula": "La26Zr11O61", "method": "Quenched from the melt with the learned potential PET-MAD, which also gave the vibrations, and relaxed with its cell in r²SCAN (our DFT code). The gap with vibrations is from one snapshot, so its difference from the gap at rest is noisy. A gap is at Γ. It passes over one filled level for every 20 anions, and up to as many empty ones that are spread over fewer than ten atoms. The optical permittivity is from r²SCAN in VASP.", "check_against_measurements": {"summary": "This method failed its check, against 20 barriers for holes by photoemission on MoS₂ and WS₂ of one or more layers. A change of insulator was 1.31 eV off (root mean square), where 0.5 was allowed and predicting no change gives 1.28. The values were 1.0 eV off, and the worst, one each of TiO₂ and ZnO, 2.5 eV. Three changes of channel on silica were 0.95 eV off, against 0.57. Six conduction edges by internal photoemission were from 0.4 eV too low to 1.4 eV too high. These figures are from before hydrogen was tethered to the anions in the melt. The channel's gap, which the barrier for electrons subtracts, is unchecked, as are the density, the permittivity and the bonds.", "properties": {}}, "caveats": ["By our own rule, a cell is partly crystallised if its cations' strongest Bragg peak is over half a perfect crystal's. Glassy ones have 0.15 to 0.4 of it, and some lie between.", "The hybrid's gaps of these glasses can miss those of real films by about 2 eV either way. Silica's is 9.9 eV against a measured 8.9 (Afanas'ev and Stesmans, 2000)."], "quench_ps": 13.8, "partly_crystallised": false, "density_g_cm3": 5.973, "optical_permittivity_zz": 4.395, "gap_ev": {"r2scan": 4.215, "hse06": 5.218, "dielectric_dependent_pbe0": 5.769, "dielectric_dependent_pbe0_with_vibrations": 5.26}, "cations": {"La": {"anions_around": 6.692, "median_bond_angstrom": 2.49}, "Zr": {"anions_around": 5.818, "median_bond_angstrom": 2.089}}, "largest_force_left_ev_angstrom": 0.025, "structure_from_learned_potential": {"lattice_angstrom": [[11.566, 0.0, 0.0], [0.0, 11.566, 0.0], [0.0, 0.0, 11.566]], "sites_fractional": [["La", 0.0954, 0.5724, 0.5623], ["La", 0.1601, 0.6459, 0.0864], ["La", 0.9877, 0.7519, 0.8093], ["Zr", 0.0643, 0.9553, 0.0089], ["Zr", 0.4097, 0.8304, 0.0926], ["O", 0.8715, 0.3816, 0.1134], ["O", 0.662, 0.7296, 0.4531], ["La", 0.6498, 0.9843, 0.1445], ["O", 0.7507, 0.6309, 0.0674], ["O", 0.3143, 0.5534, 0.7703], ["O", 0.5566, 0.2686, 0.3505], ["O", 0.4967, 0.1468, 0.7939], ["O", 0.4668, 0.76, 0.2742], ["La", 0.8498, 0.1379, 0.9022], ["O", 0.143, 0.726, 0.4319], ["O", 0.2544, 0.4495, 0.4929], ["O", 0.1503, 0.8109, 0.9345], ["O", 0.2371, 0.4603, 0.019], ["Zr", 0.1106, 0.1426, 0.7548], ["O", 0.3699, 0.7024, 0.5109], ["Zr", 0.4182, 0.4961, 0.0048], ["O", 0.3093, 0.8937, 0.4102], ["La", 0.4114, 0.5314, 0.5941], ["O", 0.5836, 0.7995, 0.0577], ["La", 0.6922, 0.1139, 0.4625], ["O", 0.2719, 0.5812, 0.2459], ["La", 0.3847, 0.1276, 0.9861], ["La", 0.2178, 0.3886, 0.8284], ["O", 0.2573, 0.8034, 0.1859], ["O", 0.3214, 0.2304, 0.1763], ["O", 0.0722, 0.9471, 0.4399], ["O", 0.724, 0.4536, 0.3314], ["O", 0.4134, 0.3504, 0.9067], ["O", 0.4977, 0.5122, 0.3998], ["O", 0.9935, 0.171, 0.6068], ["Zr", 0.6187, 0.3969, 0.4694], ["La", 0.7679, 0.6571, 0.61], ["O", 0.6379, 0.5004, 0.6176], ["O", 0.9844, 0.6311, 0.9826], ["O", 0.4012, 0.9199, 0.9399], ["La", 0.8533, 0.4896, 0.942], ["O", 0.0813, 0.1534, 0.2876], ["O", 0.0271, 0.8848, 0.1709], ["O", 0.2203, 0.1921, 0.8868], ["La", 0.9225, 0.0443, 0.2613], ["La", 0.6781, 0.3174, 0.1758], ["La", 0.8932, 0.3445, 0.659], ["La", 0.3244, 0.7758, 0.8067], ["O", 0.3284, 0.1552, 0.4064], ["O", 0.1947, 0.0489, 0.0725], ["La", 0.5038, 0.8617, 0.4793], ["O", 0.0149, 0.0273, 0.8518], ["O", 0.1594, 0.7438, 0.6765], ["O", 0.122, 0.3811, 0.2692], ["O", 0.8008, 0.0441, 0.7099], ["O", 0.4168, 0.9928, 0.1668], ["La", 0.3951, 0.1371, 0.6105], ["La", 0.2109, 0.9923, 0.2699], ["Zr", 0.4512, 0.1436, 0.2753], ["O", 0.3747, 0.6729, 0.0022], ["O", 0.7408, 0.2907, 0.5383], ["O", 0.4912, 0.3222, 0.5895], ["O", 0.5582, 0.0171, 0.3436], ["O", 0.9142, 0.8187, 0.6212], ["La", 0.1359, 0.2582, 0.4596], ["Zr", 0.9335, 0.9946, 0.6043], ["La", 0.5749, 0.3425, 0.7806], ["Zr", 0.8807, 0.7474, 0.1019], ["O", 0.846, 0.9899, 0.4532], ["O", 0.7551, 0.1437, 0.252], ["O", 0.7939, 0.8424, 0.2234], ["O", 0.976, 0.6528, 0.2217], ["O", 0.2244, 0.2405, 0.656], ["O", 0.0009, 0.3969, 0.4947], ["O", 0.5722, 0.5268, 0.9102], ["O", 0.547, 0.7708, 0.7906], ["O", 0.0153, 0.2823, 0.8184], ["La", 0.6214, 0.6375, 0.2746], ["La", 0.9383, 0.4687, 0.3043], ["La", 0.339, 0.4096, 0.2994], ["Zr", 0.3033, 0.717, 0.3447], ["O", 0.9122, 0.6149, 0.4665], ["O", 0.7748, 0.6725, 0.8279], ["O", 0.9603, 0.542, 0.7212], ["O", 0.3458, 0.919, 0.645], ["O", 0.1142, 0.9882, 0.6575], ["O", 0.9618, 0.1053, 0.0691], ["La", 0.6056, 0.9765, 0.786], ["La", 0.9453, 0.7901, 0.3846], ["O", 0.5681, 0.0196, 0.5897], ["La", 0.1202, 0.2531, 0.114], ["O", 0.902, 0.8584, 0.9718], ["Zr", 0.1975, 0.8692, 0.5545], ["Zr", 0.6304, 0.6893, 0.9203], ["O", 0.687, 0.0402, 0.9572], ["O", 0.5498, 0.1741, 0.1241], ["O", 0.4987, 0.4622, 0.1496], ["O", 0.7647, 0.3254, 0.8392]]}, "structure_after_r2scan": {"lattice_angstrom": [[11.974, -0.1, 0.126], [-0.1, 11.68, -0.136], [0.126, -0.136, 11.116]], "sites_fractional": [["La", 0.1266, 0.5738, 0.5601], ["La", 0.1581, 0.6539, 0.0904], ["La", 0.9826, 0.7249, 0.8008], ["Zr", 0.0526, 0.946, 0.9927], ["Zr", 0.4162, 0.8266, 0.0882], ["O", 0.8992, 0.3642, 0.1262], ["O", 0.6453, 0.7269, 0.4452], ["La", 0.6501, 0.9715, 0.1522], ["O", 0.7577, 0.6276, 0.0732], ["O", 0.2726, 0.5749, 0.7302], ["O", 0.5733, 0.2583, 0.3483], ["O", 0.4878, 0.1555, 0.8102], ["O", 0.4613, 0.7593, 0.2664], ["La", 0.8404, 0.1378, 0.9023], ["O", 0.1423, 0.7421, 0.4312], ["O", 0.2623, 0.4381, 0.4792], ["O", 0.1393, 0.8043, 0.9238], ["O", 0.2448, 0.4711, 0.0278], ["Zr", 0.1128, 0.1581, 0.7612], ["O", 0.3677, 0.6866, 0.5027], ["Zr", 0.4121, 0.5135, 0.9872], ["O", 0.3054, 0.902, 0.4113], ["La", 0.411, 0.5115, 0.5898], ["O", 0.5842, 0.7853, 0.0529], ["La", 0.6882, 0.1166, 0.4812], ["O", 0.2492, 0.5869, 0.2594], ["La", 0.3725, 0.1246, 0.9888], ["La", 0.1929, 0.4148, 0.8273], ["O", 0.2621, 0.8076, 0.1783], ["O", 0.3164, 0.2162, 0.1786], ["O", 0.0568, 0.9545, 0.4923], ["O", 0.7246, 0.4538, 0.3191], ["O", 0.4015, 0.3951, 0.8525], ["O", 0.4997, 0.4937, 0.3932], ["O", 0.9991, 0.1729, 0.6151], ["Zr", 0.6243, 0.3939, 0.4633], ["La", 0.7387, 0.6697, 0.6126], ["O", 0.6264, 0.5009, 0.6162], ["O", 0.9886, 0.6228, 0.9944], ["O", 0.4164, 0.9161, 0.9294], ["La", 0.8801, 0.4635, 0.9482], ["O", 0.081, 0.1376, 0.2866], ["O", 0.0299, 0.8796, 0.1628], ["O", 0.2048, 0.2154, 0.9049], ["La", 0.9185, 0.0337, 0.2636], ["La", 0.6892, 0.2992, 0.1619], ["La", 0.91, 0.3524, 0.6526], ["La", 0.3044, 0.7739, 0.8003], ["O", 0.3341, 0.158, 0.4133], ["O", 0.1889, 0.0327, 0.0477], ["La", 0.4977, 0.8605, 0.4801], ["O", 0.0055, 0.0189, 0.8116], ["O", 0.1442, 0.7706, 0.672], ["O", 0.1189, 0.372, 0.2666], ["O", 0.783, 0.0741, 0.7036], ["O", 0.4127, 0.9909, 0.166], ["La", 0.3876, 0.1414, 0.6246], ["La", 0.2169, 0.9965, 0.2514], ["Zr", 0.4566, 0.1434, 0.2795], ["O", 0.3591, 0.6808, 0.9904], ["O", 0.7544, 0.3036, 0.5346], ["O", 0.506, 0.3074, 0.5884], ["O", 0.5572, 0.0184, 0.3458], ["O", 0.8894, 0.8304, 0.6399], ["La", 0.145, 0.2559, 0.4558], ["Zr", 0.9191, 0.0015, 0.6224], ["La", 0.5799, 0.3464, 0.7855], ["Zr", 0.8858, 0.7416, 0.1108], ["O", 0.8401, 0.998, 0.462], ["O", 0.7587, 0.1324, 0.2377], ["O", 0.8012, 0.8496, 0.2245], ["O", 0.9699, 0.6532, 0.2389], ["O", 0.2089, 0.2781, 0.6671], ["O", 0.0154, 0.3999, 0.4962], ["O", 0.5653, 0.5472, 0.8972], ["O", 0.6251, 0.7713, 0.7708], ["O", 0.994, 0.2893, 0.8449], ["La", 0.6077, 0.6237, 0.2635], ["La", 0.9376, 0.467, 0.3121], ["La", 0.3281, 0.4137, 0.2739], ["Zr", 0.2996, 0.7258, 0.3454], ["O", 0.9135, 0.6162, 0.4982], ["O", 0.7968, 0.6157, 0.8193], ["O", 0.0232, 0.5162, 0.7404], ["O", 0.362, 0.8939, 0.6484], ["O", 0.2046, 0.0458, 0.6621], ["O", 0.9613, 0.0901, 0.0574], ["La", 0.5875, 0.973, 0.7978], ["La", 0.95, 0.7854, 0.4131], ["O", 0.5562, 0.0232, 0.5969], ["La", 0.101, 0.2474, 0.1061], ["O", 0.9016, 0.8393, 0.9627], ["Zr", 0.201, 0.8926, 0.5607], ["Zr", 0.663, 0.68, 0.9178], ["O", 0.6919, 0.0273, 0.9625], ["O", 0.5422, 0.1752, 0.1185], ["O", 0.4862, 0.4755, 0.136], ["O", 0.7375, 0.3189, 0.9113]]}, "run_times": ["r²SCAN and HSE06 on the channel in our DFT code, 2 runs (3 to 12 atoms): 22 to 28 s each on 16 vCPUs (AMD EPYC, Intel Xeon).", "melt, quench and vibrations of the glass with PET-MAD, 6 runs (98 atoms): 1,840 to 1,894 s each on 4 vCPUs (AMD EPYC).", "r²SCAN relaxation of the glass in our DFT code, 6 runs (98 atoms): 285 to 915 s each on 16 vCPUs (AMD EPYC, Intel Xeon).", "levels of the glass in our DFT code, once with HSE06 and twice with dielectric-dependent PBE0, 6 runs (98 atoms): 290 to 583 s each on 16 vCPUs (AMD EPYC).", "melt and quench of the film with PET-MAD, 16 runs (118 atoms): 759 to 1,712 s each on 4 vCPUs (AMD EPYC, Intel Xeon).", "relaxation of the sheet on the film with PET-MAD and D3, 16 runs (154 atoms): 319 to 630 s each on 4 vCPUs (AMD EPYC, Intel Xeon).", "r²SCAN+rVV10 relaxation of the stack in our DFT code, 16 runs (154 atoms): 95 to 404 s each on 16 vCPUs (AMD EPYC, Intel Xeon)."]}